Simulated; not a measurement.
{"material": "amorphous AlYO₃ on 4H-SiC", "family": "amorphous insulators on GaN and silicon carbide", "design": {"channel": "4H-SiC", "host": "Y", "guest": "Al", "share": 0.5, "nitrogen": 0}, "what": "one periodic stack of amorphous AlYO₃ and 4H-SiC(0001), with two interfaces", "formula": "Al20Y20C120H24O72Si120", "method": "Quenched from the melt with the learned potential PET-MAD, and partly relaxed in r²SCAN with the channel's inner planes held. The barriers use this stack's line-up, HSE06 edges for the channel, and dielectric-dependent PBE0 edges for the vibrating glass. The channel is two mirrored halves, whose backs are capped with hydrogen and face each other across a gap.", "check_against_measurements": {"summary": "Barriers for holes were compared with 18 photoemission values from three groups, mostly of simple oxides on GaN. A change of insulator within one group's values was 0.63 eV off, against 1.03 eV for predicting no change, but among the metal oxides alone it was hardly better than predicting no change. Barriers for electrons failed the same check (1.6 eV off, no better than no change), and oxynitrides, the interface's own dipole and the other properties are unchecked.", "properties": {"barrier for holes": {"bar": "missed, with an error in a change of 0.63 eV, where 0.5 was allowed and predicting no change gives 1.03", "least_change_taken_as_resolved": "0.65 eV"}}, "failed": {"barrier for electrons": "an error in a change of 1.63 eV, against a bar of 0.50 and 1.60 for predicting no change"}}, "known_limit": "Against 12 measured cases on GaN and SiC, ten of this method's conduction edges were within about 0.8 eV, as often high as low. MgO's was about 3 eV too low, and that of an oxide of Al and Ti 1.5 eV too high. So a change in the barrier for electrons between insulators was no better than predicting none.", "caveats": ["By our own rule, a cell is partly crystallised if its cations' strongest Bragg peak is over half a perfect crystal's. Glassy ones have 0.15 to 0.4 of it, and some lie between.", "The hybrid's gaps of these glasses can miss those of real films by about 2 eV either way. Silica's is 9.9 eV against a measured 8.9 (Afanas'ev and Stesmans, 2000), and MgO's barriers on GaN are 2.3 eV for holes and 0.1 for electrons, against a measured 1.2 and 2.8 (Supardan and colleagues, 2019)."], "against_photoemission": "This very pair wasn't compared. In the check's Al₂O₃ on 4H-SiC, the insulator's conduction edge over the channel's valence edge is 0.82 eV below one group's measured value, and the barrier for holes is 0.71 eV above one group's measured value. In the check's Al₂Hf₂O₇ on 4H-SiC, the insulator's conduction edge over the channel's valence edge is 0.24 eV below one group's measured value, and the barrier for holes is 1.01 eV above one group's measured value. This design may miss by another amount.", "quench_ps": 13.8, "partly_crystallised": false, "strongest_bragg_peak_of_the_cations": 0.254, "barriers_ev": {"electrons": 0.785, "holes": 2.496}, "r2scan_gap_at_one_k_point_ev": 3.105, "largest_force_left_ev_angstrom": 0.056, "structure_from_learned_potential": {"lattice_angstrom": [[9.228, 5.328, 0.0], [-9.228, 5.328, 0.0], [0.0, 0.0, 44.586]], "sites_fractional": [["Si", 0.0035, 0.5066, 0.616], ["Si", 0.1654, 0.8384, 0.6159], ["Si", 0.9967, 0.0035, 0.6141], ["Si", 0.1612, 0.3379, 0.6153], ["Si", 0.328, 0.6658, 0.6139], ["Si", 0.3317, 0.169, 0.6155], ["Si", 0.4983, 0.5027, 0.615], ["Si", 0.6641, 0.8369, 0.6118], ["Si", 0.4956, 0.0026, 0.6136], ["Si", 0.6602, 0.3324, 0.6165], ["Si", 0.8361, 0.6708, 0.6164], ["Si", 0.8287, 0.1729, 0.6149], ["C", 0.1657, 0.6711, 0.6008], ["C", 0.3308, 0.0033, 0.6006], ["C", 0.1655, 0.1714, 0.6015], ["C", 0.3309, 0.5012, 0.6009], ["C", 0.4946, 0.8342, 0.5999], ["C", 0.4979, 0.336, 0.6012], ["C", 0.6675, 0.6687, 0.6012], ["C", 0.8308, 0.0053, 0.6002], ["C", 0.6616, 0.1687, 0.6006], ["C", 0.8318, 0.5008, 0.603], ["C", 0.9983, 0.8359, 0.6008], ["C", 0.9974, 0.3378, 0.6007], ["Si", 0.1663, 0.6673, 0.5583], ["Si", 0.3327, 0.0006, 0.5583], ["Si", 0.1668, 0.1678, 0.5586], ["Si", 0.3327, 0.4998, 0.5582], ["Si", 0.4985, 0.8333, 0.5577], ["Si", 0.4997, 0.3336, 0.5586], ["Si", 0.6673, 0.6666, 0.5584], ["Si", 0.8332, 0.0013, 0.558], ["Si", 0.6658, 0.1673, 0.5582], ["Si", 0.8331, 0.5, 0.5592], ["Si", 0.9995, 0.8334, 0.5585], ["Si", 0.9997, 0.3343, 0.5584], ["C", 0.1667, 0.5, 0.5442], ["C", 0.3333, 0.8333, 0.5442], ["C", 0.1667, 1.0, 0.5442], ["C", 0.3333, 0.3333, 0.5442], ["C", 0.5, 0.6667, 0.5442], ["C", 0.5, 0.1667, 0.5442], ["C", 0.6667, 0.5, 0.5442], ["C", 0.8333, 0.8333, 0.5442], ["C", 0.6667, 1.0, 0.5442], ["C", 0.8333, 0.3333, 0.5442], ["C", 0.0, 0.6667, 0.5442], ["C", 0.0, 0.1667, 0.5442], ["Si", 0.1667, 0.5, 0.5017], ["Si", 0.3333, 0.8333, 0.5017], ["Si", 0.1667, 1.0, 0.5017], ["Si", 0.3333, 0.3333, 0.5017], ["Si", 0.5, 0.6667, 0.5017], ["Si", 0.5, 0.1667, 0.5017], ["Si", 0.6667, 0.5, 0.5017], ["Si", 0.8333, 0.8333, 0.5017], ["Si", 0.6667, 1.0, 0.5017], ["Si", 0.8333, 0.3333, 0.5017], ["Si", 0.0, 0.6667, 0.5017], ["Si", 0.0, 0.1667, 0.5017], ["C", 0.1667, 0.6667, 0.4875], ["C", 0.3333, 0.0, 0.4875], ["C", 0.1667, 0.1667, 0.4875], ["C", 0.3333, 0.5, 0.4875], ["C", 0.5, 0.8333, 0.4875], ["C", 0.5, 0.3333, 0.4875], ["C", 0.6667, 0.6667, 0.4875], ["C", 0.8333, 0.0, 0.4875], ["C", 0.6667, 0.1667, 0.4875], ["C", 0.8333, 0.5, 0.4875], ["C", 0.0, 0.8333, 0.4875], ["C", 0.0, 0.3333, 0.4875], ["Si", 0.1667, 0.6667, 0.4452], ["Si", 0.3333, 0.0, 0.4452], ["Si", 0.1667, 0.1667, 0.4452], ["Si", 0.3333, 0.5, 0.4452], ["Si", 0.5, 0.8333, 0.4452], ["Si", 0.5, 0.3333, 0.4452], ["Si", 0.6667, 0.6667, 0.4452], ["Si", 0.8333, 0.0, 0.4452], ["Si", 0.6667, 0.1667, 0.4452], ["Si", 0.8333, 0.5, 0.4452], ["Si", 0.0, 0.8333, 0.4452], ["Si", 0.0, 0.3333, 0.4452], ["C", 1.0, 0.5, 0.4312], ["C", 0.1667, 0.8333, 0.4312], ["C", 0.0, 0.0, 0.4312], ["C", 0.1667, 0.3333, 0.4312], ["C", 0.3333, 0.6667, 0.4312], ["C", 0.3333, 0.1667, 0.4312], ["C", 0.5, 0.5, 0.4312], ["C", 0.6667, 0.8333, 0.4312], ["C", 0.5, 1.0, 0.4312], ["C", 0.6667, 0.3333, 0.4312], ["C", 0.8333, 0.6667, 0.4312], ["C", 0.8333, 0.1667, 0.4312], ["Si", 1.0, 0.5, 0.3888], ["Si", 0.1667, 0.8333, 0.3888], ["Si", 0.0, 0.0, 0.3888], ["Si", 0.1667, 0.3333, 0.3888], ["Si", 0.3333, 0.6667, 0.3888], ["Si", 0.3333, 0.1667, 0.3888], ["Si", 0.5, 0.5, 0.3888], ["Si", 0.6667, 0.8333, 0.3888], ["Si", 0.5, 1.0, 0.3888], ["Si", 0.6667, 0.3333, 0.3888], ["Si", 0.8333, 0.6667, 0.3888], ["Si", 0.8333, 0.1667, 0.3888], ["C", 0.1667, 0.6667, 0.3746], ["C", 0.3333, 0.0, 0.3746], ["C", 0.1667, 0.1667, 0.3746], ["C", 0.3333, 0.5, 0.3746], ["C", 0.5, 0.8333, 0.3746], ["C", 0.5, 0.3333, 0.3746], ["C", 0.6667, 0.6667, 0.3746], ["C", 0.8333, 0.0, 0.3746], ["C", 0.6667, 0.1667, 0.3746], ["C", 0.8333, 0.5, 0.3746], ["C", 0.0, 0.8333, 0.3746], ["C", 0.0, 0.3333, 0.3746], ["H", 0.1667, 0.6667, 0.3506], ["H", 0.3333, 0.0, 0.3506], ["H", 0.1667, 0.1667, 0.3506], ["H", 0.3333, 0.5, 0.3506], ["H", 0.5, 0.8333, 0.3506], ["H", 0.5, 0.3333, 0.3506], ["H", 0.6667, 0.6667, 0.3506], ["H", 0.8333, 0.0, 0.3506], ["H", 0.6667, 0.1667, 0.3506], ["H", 0.8333, 0.5, 0.3506], ["H", 0.0, 0.8333, 0.3506], ["H", 0.0, 0.3333, 0.3506], ["Si", 0.0076, 0.5064, 0.9991], ["Si", 0.1652, 0.8322, 0.0008], ["Si", 0.0048, 0.0016, 0.9996], ["Si", 0.1719, 0.3361, 0.9998], ["Si", 0.3429, 0.6709, 0.9988], ["Si", 0.3376, 0.1724, 0.0003], ["Si", 0.5069, 0.4999, 0.0007], ["Si", 0.6676, 0.8347, 0.9987], ["Si", 0.4992, 0.0017, 0.9997], ["Si", 0.6709, 0.3316, 0.0009], ["Si", 0.8329, 0.6652, 0.0009], ["Si", 0.8416, 0.1686, 0.0], ["C", 0.1738, 0.6693, 0.0137], ["C", 0.3321, 0.0019, 0.0136], ["C", 0.1694, 0.1693, 0.0143], ["C", 0.3388, 0.5015, 0.0132], ["C", 0.5035, 0.8365, 0.0139], ["C", 0.5046, 0.334, 0.0149], ["C", 0.6688, 0.6687, 0.0138], ["C", 0.8364, 0.9996, 0.0134], ["C", 0.6716, 0.1657, 0.0138], ["C", 0.8384, 0.5013, 0.0142], ["C", 0.9991, 0.833, 0.0142], ["C", 0.0057, 0.3382, 0.0131], ["Si", 0.1682, 0.6671, 0.0563], ["Si", 0.333, 0.0003, 0.0563], ["Si", 0.167, 0.1672, 0.0565], ["Si", 0.3341, 0.5002, 0.0562], ["Si", 0.5005, 0.8339, 0.0562], ["Si", 0.5005, 0.3333, 0.0569], ["Si", 0.6669, 0.6672, 0.0565], ["Si", 0.8334, 0.9996, 0.0561], ["Si", 0.6676, 0.1662, 0.0563], ["Si", 0.8346, 0.5002, 0.0565], ["Si", 0.9995, 0.8334, 0.0566], ["Si", 0.001, 0.3344, 0.0562], ["C", 0.1667, 0.5, 0.0705], ["C", 0.3333, 0.8333, 0.0705], ["C", 0.1667, 1.0, 0.0705], ["C", 0.3333, 0.3333, 0.0705], ["C", 0.5, 0.6667, 0.0705], ["C", 0.5, 0.1667, 0.0705], ["C", 0.6667, 0.5, 0.0705], ["C", 0.8333, 0.8333, 0.0705], ["C", 0.6667, 1.0, 0.0705], ["C", 0.8333, 0.3333, 0.0705], ["C", 0.0, 0.6667, 0.0705], ["C", 0.0, 0.1667, 0.0705], ["Si", 0.1667, 0.5, 0.1129], ["Si", 0.3333, 0.8333, 0.1129], ["Si", 0.1667, 1.0, 0.1129], ["Si", 0.3333, 0.3333, 0.1129], ["Si", 0.5, 0.6667, 0.1129], ["Si", 0.5, 0.1667, 0.1129], ["Si", 0.6667, 0.5, 0.1129], ["Si", 0.8333, 0.8333, 0.1129], ["Si", 0.6667, 1.0, 0.1129], ["Si", 0.8333, 0.3333, 0.1129], ["Si", 0.0, 0.6667, 0.1129], ["Si", 0.0, 0.1667, 0.1129], ["C", 0.1667, 0.6667, 0.1271], ["C", 0.3333, 0.0, 0.1271], ["C", 0.1667, 0.1667, 0.1271], ["C", 0.3333, 0.5, 0.1271], ["C", 0.5, 0.8333, 0.1271], ["C", 0.5, 0.3333, 0.1271], ["C", 0.6667, 0.6667, 0.1271], ["C", 0.8333, 0.0, 0.1271], ["C", 0.6667, 0.1667, 0.1271], ["C", 0.8333, 0.5, 0.1271], ["C", 0.0, 0.8333, 0.1271], ["C", 0.0, 0.3333, 0.1271], ["Si", 0.1667, 0.6667, 0.1694], ["Si", 0.3333, 0.0, 0.1694], ["Si", 0.1667, 0.1667, 0.1694], ["Si", 0.3333, 0.5, 0.1694], ["Si", 0.5, 0.8333, 0.1694], ["Si", 0.5, 0.3333, 0.1694], ["Si", 0.6667, 0.6667, 0.1694], ["Si", 0.8333, 0.0, 0.1694], ["Si", 0.6667, 0.1667, 0.1694], ["Si", 0.8333, 0.5, 0.1694], ["Si", 0.0, 0.8333, 0.1694], ["Si", 0.0, 0.3333, 0.1694], ["C", 1.0, 0.5, 0.1834], ["C", 0.1667, 0.8333, 0.1834], ["C", 0.0, 0.0, 0.1834], ["C", 0.1667, 0.3333, 0.1834], ["C", 0.3333, 0.6667, 0.1834], ["C", 0.3333, 0.1667, 0.1834], ["C", 0.5, 0.5, 0.1834], ["C", 0.6667, 0.8333, 0.1834], ["C", 0.5, 1.0, 0.1834], ["C", 0.6667, 0.3333, 0.1834], ["C", 0.8333, 0.6667, 0.1834], ["C", 0.8333, 0.1667, 0.1834], ["Si", 1.0, 0.5, 0.2259], ["Si", 0.1667, 0.8333, 0.2259], ["Si", 0.0, 0.0, 0.2259], ["Si", 0.1667, 0.3333, 0.2259], ["Si", 0.3333, 0.6667, 0.2259], ["Si", 0.3333, 0.1667, 0.2259], ["Si", 0.5, 0.5, 0.2259], ["Si", 0.6667, 0.8333, 0.2259], ["Si", 0.5, 1.0, 0.2259], ["Si", 0.6667, 0.3333, 0.2259], ["Si", 0.8333, 0.6667, 0.2259], ["Si", 0.8333, 0.1667, 0.2259], ["C", 0.1667, 0.6667, 0.24], ["C", 0.3333, 0.0, 0.24], ["C", 0.1667, 0.1667, 0.24], ["C", 0.3333, 0.5, 0.24], ["C", 0.5, 0.8333, 0.24], ["C", 0.5, 0.3333, 0.24], ["C", 0.6667, 0.6667, 0.24], ["C", 0.8333, 0.0, 0.24], ["C", 0.6667, 0.1667, 0.24], ["C", 0.8333, 0.5, 0.24], ["C", 0.0, 0.8333, 0.24], ["C", 0.0, 0.3333, 0.24], ["H", 0.1667, 0.6667, 0.264], ["H", 0.3333, 0.0, 0.264], ["H", 0.1667, 0.1667, 0.264], ["H", 0.3333, 0.5, 0.264], ["H", 0.5, 0.8333, 0.264], ["H", 0.5, 0.3333, 0.264], ["H", 0.6667, 0.6667, 0.264], ["H", 0.8333, 0.0, 0.264], ["H", 0.6667, 0.1667, 0.264], ["H", 0.8333, 0.5, 0.264], ["H", 0.0, 0.8333, 0.264], ["H", 0.0, 0.3333, 0.264], ["O", 0.0021, 0.9558, 0.808], ["O", 0.1057, 0.7991, 0.8469], ["Al", 0.0761, 0.683, 0.8758], ["Y", 0.1775, 0.5204, 0.8353], ["Al", 0.8817, 0.5627, 0.7471], ["O", 0.7359, 0.5051, 0.7208], ["O", 0.4673, 0.76, 0.7579], ["Y", 0.817, 0.0115, 0.8186], ["Y", 0.7136, 0.9048, 0.7397], ["O", 0.6659, 0.0706, 0.7751], ["O", 0.8425, 0.6757, 0.6541], ["O", 0.3392, 0.1898, 0.9633], ["Al", 0.0076, 0.152, 0.9417], ["Al", 0.9774, 0.6569, 0.943], ["O", 0.2436, 0.9767, 0.7162], ["Y", 0.0744, 0.2014, 0.8763], ["O", 0.2746, 0.406, 0.8558], ["Y", 0.227, 0.9986, 0.9308], ["O", 0.8283, 0.8927, 0.6994], ["Al", 0.6767, 0.471, 0.9429], ["O", 0.5199, 0.4928, 0.9633], ["O", 0.2362, 0.4591, 0.7909], ["O", 0.5185, 0.8422, 0.9123], ["O", 0.0109, 0.3852, 0.7009], ["O", 0.6728, 0.2026, 0.7133], ["Y", 0.1993, 0.5468, 0.9262], ["O", 0.3307, 0.6685, 0.6522], ["O", 0.8797, 0.3963, 0.7579], ["O", 0.6632, 0.7088, 0.9031], ["O", 0.5516, 0.6151, 0.7219], ["O", 0.8707, 0.0464, 0.9121], ["Al", 0.4001, 0.1509, 0.8396], ["O", 0.2567, 0.6985, 0.7085], ["O", 0.0248, 0.5318, 0.9618], ["O", 0.8244, 0.1865, 0.651], ["O", 0.186, 0.1932, 0.918], ["Al", 0.5432, 0.232, 0.8953], ["O", 0.9369, 0.9448, 0.8658], ["O", 0.4495, 0.3012, 0.7136], ["Al", 0.8749, 0.39, 0.8968], ["O", 0.3402, 0.1723, 0.6524], ["O", 0.2289, 0.8248, 0.7678], ["O", 0.9548, 0.5003, 0.8644], ["O", 0.5392, 0.8309, 0.7009], ["O", 0.5478, 0.4751, 0.772], ["O", 0.1276, 0.1383, 0.7016], ["Al", 0.166, 0.5302, 0.6802], ["O", 0.1572, 0.3543, 0.6525], ["Y", 0.3178, 0.3339, 0.6808], ["Y", 0.5002, 0.4999, 0.8755], ["O", 0.7403, 0.8275, 0.7842], ["O", 0.8836, 0.1458, 0.7367], ["Y", 0.4688, 0.1316, 0.6884], ["O", 0.4247, 0.2438, 0.8061], ["O", 0.8641, 0.1676, 0.9632], ["O", 0.6413, 0.8327, 0.6485], ["O", 0.385, 0.5155, 0.9187], ["O", 0.5958, 0.5748, 0.8314], ["O", 0.4977, 0.5067, 0.652], ["O", 0.1379, 0.8191, 0.9644], ["Al", 0.1915, 0.7946, 0.7301], ["O", 0.4914, 0.0085, 0.9637], ["O", 0.444, 0.0173, 0.8338], ["Y", 0.0326, 0.8773, 0.6838], ["O", 0.6483, 0.3191, 0.6535], ["O", 0.6572, 0.829, 0.9619], ["Y", 0.0991, 0.3591, 0.7449], ["Al", 0.7748, 0.8889, 0.8873], ["Y", 0.2171, 0.2459, 0.806], ["Al", 0.762, 0.21, 0.7473], ["Y", 0.4905, 0.6281, 0.7932], ["O", 0.6715, 0.3323, 0.9647], ["O", 0.1824, 0.2116, 0.7594], ["Al", 0.5618, 0.4603, 0.7336], ["O", 0.0157, 0.3483, 0.9064], ["O", 0.9916, 0.9139, 0.747], ["Al", 0.0647, 0.9328, 0.8428], ["O", 0.7052, 0.2295, 0.8996], ["O", 0.0077, 0.6797, 0.7202], ["Y", 0.6629, 0.0506, 0.9333], ["O", 0.5357, 0.305, 0.8602], ["O", 0.4056, 0.0519, 0.8992], ["O", 0.0202, 0.0147, 0.9629], ["O", 0.0246, 0.5224, 0.653], ["Y", 0.4239, 0.9072, 0.7896], ["O", 0.39, 0.7289, 0.8237], ["O", 0.8238, 0.6456, 0.9633], ["Y", 0.4439, 0.8679, 0.8675], ["Al", 0.4083, 0.6731, 0.7216], ["Y", 0.6504, 0.4381, 0.8086], ["Al", 0.9093, 0.8225, 0.7797], ["Y", 0.9319, 0.1325, 0.6845], ["O", 0.9908, 0.0073, 0.6503], ["Al", 0.1518, 0.0687, 0.7357], ["O", 0.3594, 0.6677, 0.9622], ["O", 0.2192, 0.1082, 0.8493], ["O", 0.5215, 0.3639, 0.9167], ["Y", 0.6718, 0.6886, 0.6798], ["O", 0.2331, 0.6602, 0.8797], ["O", 0.6806, 0.9281, 0.8581], ["Al", 0.4884, 0.8335, 0.6644], ["O", 0.4888, 0.9885, 0.6515], ["O", 0.1749, 0.3329, 0.9618], ["O", 0.0788, 0.7582, 0.9112], ["O", 0.8341, 0.508, 0.9192], ["Al", 0.5331, 0.7063, 0.9334], ["O", 0.8591, 0.6368, 0.7808], ["O", 0.0047, 0.2206, 0.8298], ["Al", 0.3498, 0.3445, 0.94], ["O", 0.165, 0.847, 0.652], ["O", 0.2794, 0.4857, 0.7092], ["Y", 0.829, 0.4132, 0.6851]]}, "structure_after_r2scan": {"lattice_angstrom": [[9.228, 5.328, 0.0], [-9.228, 5.328, 0.0], [0.0, 0.0, 44.586]], "sites_fractional": [["Si", 0.0024, 0.5032, 0.6158], ["Si", 0.1644, 0.8348, 0.6155], ["Si", 0.997, 0.0018, 0.6148], ["Si", 0.1607, 0.3366, 0.6148], ["Si", 0.3273, 0.6628, 0.6136], ["Si", 0.3309, 0.165, 0.6147], ["Si", 0.4961, 0.4987, 0.6147], ["Si", 0.6632, 0.8335, 0.6123], ["Si", 0.4956, 0.9984, 0.6133], ["Si", 0.6583, 0.3286, 0.6159], ["Si", 0.8335, 0.6674, 0.6158], ["Si", 0.8286, 0.1705, 0.6147], ["C", 0.1647, 0.6681, 0.6006], ["C", 0.3306, 0.9998, 0.6004], ["C", 0.1647, 0.1692, 0.6016], ["C", 0.3302, 0.4991, 0.6004], ["C", 0.4948, 0.8312, 0.5997], ["C", 0.4966, 0.3331, 0.6007], ["C", 0.6656, 0.6658, 0.6011], ["C", 0.8305, 0.0023, 0.6007], ["C", 0.6612, 0.1655, 0.6003], ["C", 0.8308, 0.4982, 0.6028], ["C", 0.9974, 0.8341, 0.6009], ["C", 0.9966, 0.3354, 0.6003], ["Si", 0.1661, 0.6668, 0.5583], ["Si", 0.3328, 0.9999, 0.5582], ["Si", 0.1665, 0.1674, 0.5587], ["Si", 0.3326, 0.4995, 0.5581], ["Si", 0.4985, 0.8328, 0.5576], ["Si", 0.4995, 0.3331, 0.5584], ["Si", 0.6669, 0.6661, 0.5583], ["Si", 0.8332, 0.0007, 0.5583], ["Si", 0.6656, 0.1666, 0.5582], ["Si", 0.833, 0.4994, 0.5591], ["Si", 0.9994, 0.8333, 0.5586], ["Si", 0.9995, 0.3339, 0.5583], ["C", 0.1667, 0.5, 0.5442], ["C", 0.3333, 0.8333, 0.5442], ["C", 0.1667, 1.0, 0.5442], ["C", 0.3333, 0.3333, 0.5442], ["C", 0.5, 0.6667, 0.5442], ["C", 0.5, 0.1667, 0.5442], ["C", 0.6667, 0.5, 0.5442], ["C", 0.8333, 0.8333, 0.5442], ["C", 0.6667, 1.0, 0.5442], ["C", 0.8333, 0.3333, 0.5442], ["C", 0.0, 0.6667, 0.5442], ["C", 0.0, 0.1667, 0.5442], ["Si", 0.1667, 0.5, 0.5017], ["Si", 0.3333, 0.8333, 0.5017], ["Si", 0.1667, 1.0, 0.5017], ["Si", 0.3333, 0.3333, 0.5017], ["Si", 0.5, 0.6667, 0.5017], ["Si", 0.5, 0.1667, 0.5017], ["Si", 0.6667, 0.5, 0.5017], ["Si", 0.8333, 0.8333, 0.5017], ["Si", 0.6667, 1.0, 0.5017], ["Si", 0.8333, 0.3333, 0.5017], ["Si", 0.0, 0.6667, 0.5017], ["Si", 0.0, 0.1667, 0.5017], ["C", 0.1667, 0.6667, 0.4875], ["C", 0.3333, 0.0, 0.4875], ["C", 0.1667, 0.1667, 0.4875], ["C", 0.3333, 0.5, 0.4875], ["C", 0.5, 0.8333, 0.4875], ["C", 0.5, 0.3333, 0.4875], ["C", 0.6667, 0.6667, 0.4875], ["C", 0.8333, 0.0, 0.4875], ["C", 0.6667, 0.1667, 0.4875], ["C", 0.8333, 0.5, 0.4875], ["C", 0.0, 0.8333, 0.4875], ["C", 0.0, 0.3333, 0.4875], ["Si", 0.1667, 0.6667, 0.4452], ["Si", 0.3333, 0.0, 0.4452], ["Si", 0.1667, 0.1667, 0.4452], ["Si", 0.3333, 0.5, 0.4452], ["Si", 0.5, 0.8333, 0.4452], ["Si", 0.5, 0.3333, 0.4452], ["Si", 0.6667, 0.6667, 0.4452], ["Si", 0.8333, 0.0, 0.4452], ["Si", 0.6667, 0.1667, 0.4452], ["Si", 0.8333, 0.5, 0.4452], ["Si", 0.0, 0.8333, 0.4452], ["Si", 0.0, 0.3333, 0.4452], ["C", 1.0, 0.5, 0.4312], ["C", 0.1667, 0.8333, 0.4312], ["C", 0.0, 0.0, 0.4312], ["C", 0.1667, 0.3333, 0.4312], ["C", 0.3333, 0.6667, 0.4312], ["C", 0.3333, 0.1667, 0.4312], ["C", 0.5, 0.5, 0.4312], ["C", 0.6667, 0.8333, 0.4312], ["C", 0.5, 1.0, 0.4312], ["C", 0.6667, 0.3333, 0.4312], ["C", 0.8333, 0.6667, 0.4312], ["C", 0.8333, 0.1667, 0.4312], ["Si", 1.0, 0.5, 0.3888], ["Si", 0.1667, 0.8333, 0.3888], ["Si", 0.0, 0.0, 0.3888], ["Si", 0.1667, 0.3333, 0.3888], ["Si", 0.3333, 0.6667, 0.3888], ["Si", 0.3333, 0.1667, 0.3888], ["Si", 0.5, 0.5, 0.3888], ["Si", 0.6667, 0.8333, 0.3888], ["Si", 0.5, 1.0, 0.3888], ["Si", 0.6667, 0.3333, 0.3888], ["Si", 0.8333, 0.6667, 0.3888], ["Si", 0.8333, 0.1667, 0.3888], ["C", 0.1667, 0.6667, 0.3746], ["C", 0.3333, 0.0, 0.3746], ["C", 0.1667, 0.1667, 0.3746], ["C", 0.3333, 0.5, 0.3746], ["C", 0.5, 0.8333, 0.3746], ["C", 0.5, 0.3333, 0.3746], ["C", 0.6667, 0.6667, 0.3746], ["C", 0.8333, 0.0, 0.3746], ["C", 0.6667, 0.1667, 0.3746], ["C", 0.8333, 0.5, 0.3746], ["C", 0.0, 0.8333, 0.3746], ["C", 0.0, 0.3333, 0.3746], ["H", 0.1667, 0.6667, 0.3506], ["H", 0.3333, 0.0, 0.3506], ["H", 0.1667, 0.1667, 0.3506], ["H", 0.3333, 0.5, 0.3506], ["H", 0.5, 0.8333, 0.3506], ["H", 0.5, 0.3333, 0.3506], ["H", 0.6667, 0.6667, 0.3506], ["H", 0.8333, 0.0, 0.3506], ["H", 0.6667, 0.1667, 0.3506], ["H", 0.8333, 0.5, 0.3506], ["H", 0.0, 0.8333, 0.3506], ["H", 0.0, 0.3333, 0.3506], ["Si", 0.0083, 0.5021, 0.9997], ["Si", 0.1637, 0.8295, 0.0014], ["Si", 0.0036, 0.003, 0.9992], ["Si", 0.1708, 0.3311, 0.9991], ["Si", 0.3416, 0.666, 0.9993], ["Si", 0.338, 0.171, 0.0012], ["Si", 0.5074, 0.4991, 0.0003], ["Si", 0.6682, 0.8322, 0.9991], ["Si", 0.4954, 0.9979, 0.9996], ["Si", 0.6711, 0.3318, 0.0007], ["Si", 0.8354, 0.6638, 0.0002], ["Si", 0.8347, 0.1646, 0.0], ["C", 0.1735, 0.667, 0.0141], ["C", 0.331, 0.9994, 0.014], ["C", 0.1696, 0.1673, 0.0145], ["C", 0.3377, 0.4974, 0.0133], ["C", 0.5028, 0.8342, 0.0137], ["C", 0.5053, 0.3343, 0.015], ["C", 0.6702, 0.6667, 0.0135], ["C", 0.8347, 0.9984, 0.0137], ["C", 0.6671, 0.1634, 0.0136], ["C", 0.8394, 0.4999, 0.0142], ["C", 0.9985, 0.833, 0.0139], ["C", 0.0035, 0.3329, 0.0129], ["Si", 0.1682, 0.6667, 0.0564], ["Si", 0.3327, 0.9998, 0.0565], ["Si", 0.1669, 0.1669, 0.0565], ["Si", 0.3339, 0.499, 0.0561], ["Si", 0.5005, 0.8337, 0.0561], ["Si", 0.5007, 0.3337, 0.0568], ["Si", 0.6674, 0.6668, 0.0563], ["Si", 0.8331, 0.9993, 0.0561], ["Si", 0.6666, 0.1656, 0.0562], ["Si", 0.8347, 0.5001, 0.0564], ["Si", 0.999, 0.8334, 0.0564], ["Si", 0.0007, 0.3333, 0.056], ["C", 0.1667, 0.5, 0.0705], ["C", 0.3333, 0.8333, 0.0705], ["C", 0.1667, 1.0, 0.0705], ["C", 0.3333, 0.3333, 0.0705], ["C", 0.5, 0.6667, 0.0705], ["C", 0.5, 0.1667, 0.0705], ["C", 0.6667, 0.5, 0.0705], ["C", 0.8333, 0.8333, 0.0705], ["C", 0.6667, 1.0, 0.0705], ["C", 0.8333, 0.3333, 0.0705], ["C", 0.0, 0.6667, 0.0705], ["C", 0.0, 0.1667, 0.0705], ["Si", 0.1667, 0.5, 0.1129], ["Si", 0.3333, 0.8333, 0.1129], ["Si", 0.1667, 1.0, 0.1129], ["Si", 0.3333, 0.3333, 0.1129], ["Si", 0.5, 0.6667, 0.1129], ["Si", 0.5, 0.1667, 0.1129], ["Si", 0.6667, 0.5, 0.1129], ["Si", 0.8333, 0.8333, 0.1129], ["Si", 0.6667, 1.0, 0.1129], ["Si", 0.8333, 0.3333, 0.1129], ["Si", 0.0, 0.6667, 0.1129], ["Si", 0.0, 0.1667, 0.1129], ["C", 0.1667, 0.6667, 0.1271], ["C", 0.3333, 0.0, 0.1271], ["C", 0.1667, 0.1667, 0.1271], ["C", 0.3333, 0.5, 0.1271], ["C", 0.5, 0.8333, 0.1271], ["C", 0.5, 0.3333, 0.1271], ["C", 0.6667, 0.6667, 0.1271], ["C", 0.8333, 0.0, 0.1271], ["C", 0.6667, 0.1667, 0.1271], ["C", 0.8333, 0.5, 0.1271], ["C", 0.0, 0.8333, 0.1271], ["C", 0.0, 0.3333, 0.1271], ["Si", 0.1667, 0.6667, 0.1694], ["Si", 0.3333, 0.0, 0.1694], ["Si", 0.1667, 0.1667, 0.1694], ["Si", 0.3333, 0.5, 0.1694], ["Si", 0.5, 0.8333, 0.1694], ["Si", 0.5, 0.3333, 0.1694], ["Si", 0.6667, 0.6667, 0.1694], ["Si", 0.8333, 0.0, 0.1694], ["Si", 0.6667, 0.1667, 0.1694], ["Si", 0.8333, 0.5, 0.1694], ["Si", 0.0, 0.8333, 0.1694], ["Si", 0.0, 0.3333, 0.1694], ["C", 1.0, 0.5, 0.1834], ["C", 0.1667, 0.8333, 0.1834], ["C", 0.0, 0.0, 0.1834], ["C", 0.1667, 0.3333, 0.1834], ["C", 0.3333, 0.6667, 0.1834], ["C", 0.3333, 0.1667, 0.1834], ["C", 0.5, 0.5, 0.1834], ["C", 0.6667, 0.8333, 0.1834], ["C", 0.5, 1.0, 0.1834], ["C", 0.6667, 0.3333, 0.1834], ["C", 0.8333, 0.6667, 0.1834], ["C", 0.8333, 0.1667, 0.1834], ["Si", 1.0, 0.5, 0.2259], ["Si", 0.1667, 0.8333, 0.2259], ["Si", 0.0, 0.0, 0.2259], ["Si", 0.1667, 0.3333, 0.2259], ["Si", 0.3333, 0.6667, 0.2259], ["Si", 0.3333, 0.1667, 0.2259], ["Si", 0.5, 0.5, 0.2259], ["Si", 0.6667, 0.8333, 0.2259], ["Si", 0.5, 1.0, 0.2259], ["Si", 0.6667, 0.3333, 0.2259], ["Si", 0.8333, 0.6667, 0.2259], ["Si", 0.8333, 0.1667, 0.2259], ["C", 0.1667, 0.6667, 0.24], ["C", 0.3333, 0.0, 0.24], ["C", 0.1667, 0.1667, 0.24], ["C", 0.3333, 0.5, 0.24], ["C", 0.5, 0.8333, 0.24], ["C", 0.5, 0.3333, 0.24], ["C", 0.6667, 0.6667, 0.24], ["C", 0.8333, 0.0, 0.24], ["C", 0.6667, 0.1667, 0.24], ["C", 0.8333, 0.5, 0.24], ["C", 0.0, 0.8333, 0.24], ["C", 0.0, 0.3333, 0.24], ["H", 0.1667, 0.6667, 0.264], ["H", 0.3333, 0.0, 0.264], ["H", 0.1667, 0.1667, 0.264], ["H", 0.3333, 0.5, 0.264], ["H", 0.5, 0.8333, 0.264], ["H", 0.5, 0.3333, 0.264], ["H", 0.6667, 0.6667, 0.264], ["H", 0.8333, 0.0, 0.264], ["H", 0.6667, 0.1667, 0.264], ["H", 0.8333, 0.5, 0.264], ["H", 0.0, 0.8333, 0.264], ["H", 0.0, 0.3333, 0.264], ["O", 0.0002, 0.9138, 0.8096], ["O", 0.1015, 0.7541, 0.8471], ["Al", 0.0872, 0.6505, 0.8773], ["Y", 0.1776, 0.4834, 0.8364], ["Al", 0.8554, 0.5413, 0.7453], ["O", 0.7211, 0.4962, 0.7166], ["O", 0.4525, 0.7286, 0.7586], ["Y", 0.8307, 0.9683, 0.8254], ["Y", 0.6992, 0.8907, 0.7413], ["O", 0.6174, 0.034, 0.7659], ["O", 0.8367, 0.6709, 0.6533], ["O", 0.3479, 0.1874, 0.9645], ["Al", 0.9862, 0.1556, 0.9425], ["Al", 0.9935, 0.6515, 0.9434], ["O", 0.223, 0.9537, 0.7142], ["Y", 0.0929, 0.1661, 0.8788], ["O", 0.2822, 0.3719, 0.855], ["Y", 0.2721, 0.9922, 0.9336], ["O", 0.8177, 0.88, 0.6997], ["Al", 0.6962, 0.4753, 0.9409], ["O", 0.5257, 0.4998, 0.9622], ["O", 0.2314, 0.424, 0.791], ["O", 0.5134, 0.7982, 0.913], ["O", 0.0028, 0.3665, 0.7016], ["O", 0.6725, 0.1886, 0.7085], ["Y", 0.2094, 0.53, 0.9279], ["O", 0.3298, 0.6628, 0.6515], ["O", 0.8042, 0.365, 0.7609], ["O", 0.6779, 0.6764, 0.9077], ["O", 0.5384, 0.5958, 0.722], ["O", 0.8706, 0.0235, 0.9125], ["Al", 0.4081, 0.1193, 0.84], ["O", 0.2458, 0.6793, 0.7077], ["O", 0.0321, 0.5238, 0.9626], ["O", 0.8253, 0.1847, 0.6507], ["O", 0.2381, 0.1795, 0.914], ["Al", 0.5611, 0.2168, 0.8959], ["O", 0.9413, 0.91, 0.8674], ["O", 0.4369, 0.2809, 0.712], ["Al", 0.8885, 0.3641, 0.9009], ["O", 0.3354, 0.1622, 0.6516], ["O", 0.2191, 0.8064, 0.7662], ["O", 0.9733, 0.4629, 0.868], ["O", 0.5283, 0.8137, 0.7013], ["O", 0.5311, 0.4406, 0.7703], ["O", 0.1169, 0.1475, 0.7064], ["Al", 0.1572, 0.5115, 0.6802], ["O", 0.157, 0.3545, 0.6519], ["Y", 0.3081, 0.3183, 0.6792], ["Y", 0.5061, 0.4723, 0.8745], ["O", 0.7369, 0.8158, 0.7855], ["O", 0.8709, 0.1347, 0.739], ["Y", 0.4628, 0.1183, 0.6867], ["O", 0.4282, 0.2063, 0.8059], ["O", 0.8404, 0.1578, 0.963], ["O", 0.6405, 0.826, 0.6489], ["O", 0.3876, 0.4913, 0.9176], ["O", 0.5945, 0.5395, 0.8296], ["O", 0.4912, 0.4973, 0.6516], ["O", 0.1382, 0.8144, 0.9649], ["Al", 0.1764, 0.7714, 0.729], ["O", 0.4759, 0.9963, 0.9631], ["O", 0.4489, 0.9834, 0.8347], ["Y", 0.0174, 0.8528, 0.6823], ["O", 0.6427, 0.3124, 0.6525], ["O", 0.6565, 0.8215, 0.9623], ["Y", 0.107, 0.3163, 0.743], ["Al", 0.7826, 0.8561, 0.8915], ["Y", 0.2255, 0.2193, 0.8079], ["Al", 0.7371, 0.1898, 0.7452], ["Y", 0.4869, 0.6003, 0.7933], ["O", 0.6749, 0.3365, 0.9648], ["O", 0.1827, 0.1745, 0.7622], ["Al", 0.5477, 0.4394, 0.7318], ["O", 0.0204, 0.3083, 0.9128], ["O", 0.9772, 0.8921, 0.7461], ["Al", 0.0692, 0.8939, 0.8439], ["O", 0.7195, 0.2106, 0.9014], ["O", 0.9927, 0.6521, 0.7195], ["Y", 0.6423, 0.0113, 0.9323], ["O", 0.5378, 0.2743, 0.8606], ["O", 0.4398, 0.0306, 0.9012], ["O", 0.0136, 0.0245, 0.9629], ["O", 0.0212, 0.514, 0.6529], ["Y", 0.4107, 0.8769, 0.7889], ["O", 0.3869, 0.6937, 0.8239], ["O", 0.8355, 0.6436, 0.9623], ["Y", 0.4488, 0.83, 0.8673], ["Al", 0.3965, 0.6544, 0.7216], ["Y", 0.6483, 0.4029, 0.8035], ["Al", 0.9013, 0.8025, 0.7791], ["Y", 0.9133, 0.114, 0.6853], ["O", 0.9947, 0.0063, 0.6514], ["Al", 0.1405, 0.0428, 0.7355], ["O", 0.3593, 0.6551, 0.9629], ["O", 0.2238, 0.0689, 0.8494], ["O", 0.5416, 0.3539, 0.9164], ["Y", 0.6621, 0.673, 0.6806], ["O", 0.2432, 0.6269, 0.8797], ["O", 0.68, 0.8793, 0.8618], ["Al", 0.4854, 0.8236, 0.6645], ["O", 0.4882, 0.9795, 0.6509], ["O", 0.1711, 0.3228, 0.9613], ["O", 0.1079, 0.7375, 0.9121], ["O", 0.8537, 0.4984, 0.9192], ["Al", 0.5389, 0.6723, 0.936], ["O", 0.8422, 0.618, 0.7789], ["O", 0.012, 0.1843, 0.8329], ["Al", 0.3653, 0.3283, 0.938], ["O", 0.1621, 0.8397, 0.6516], ["O", 0.273, 0.4689, 0.7084], ["Y", 0.8243, 0.3974, 0.6836]]}, "definitions": "The barrier for holes is the channel's valence edge less the insulator's, and that for electrons is the insulator's conduction edge less the channel's. By our own rule, the glass's valence edge passes over one filled level for every 20 anions, which in oxides usually puts it 0.2 to 0.7 eV under the highest, and with nitrogen can put it further. Its conduction edge passes over up to as many empty levels that are spread over fewer than ten atoms.", "run_times": ["r²SCAN and HSE06 on the channel's crystal (8 atoms): 8 s on 16 vCPUs (Intel Xeon).", "melt, quench and vibrations of the glass with PET-MAD, 6 runs (110 atoms): 1,494 to 2,301 s each on 4 vCPUs (AMD EPYC).", "r²SCAN relaxation of the glass in the DFT code, 6 runs (110 atoms): 90 to 662 s each on 16 vCPUs (AMD EPYC, Intel Xeon).", "levels of the glass in the DFT code, once with HSE06 and twice with dielectric-dependent PBE0, 6 runs (110 atoms): 173 to 328 s each on 16 vCPUs (AMD EPYC, Intel Xeon).", "melt and quench of the insulator on the channel with PET-MAD, 10 runs (280 atoms): 1,130 to 1,272 s each on 16 vCPUs (AMD EPYC).", "r²SCAN relaxation of the stack in the DFT code, 10 runs (376 atoms): 143 to 517 s each on 16 vCPUs (AMD EPYC, Intel Xeon)."]}